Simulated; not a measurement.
{"formula": "RbTl2MoF6", "space_group": "P2_1/c", "property": "Bader charges", "method": {"name": "r²SCAN+U (U = 2.7 eV on Mo), with Bader's analysis of the density", "program": "our DFT code", "known_error": "In our tests on over 100 crystals, our DFT code's and VASP's mean charges of an element differed by 0.01 e in the median, and by about 0.3 e at most, in perchlorates, where our DFT code's match a calculation with all the electrons."}, "notes": ["A Bader charge is not an oxidation state: in a salt it's usually smaller, and in an alloy it also counts how the atoms share the space.", "Our own script averages the atoms' charges, and gives any maximum of the density on a bond between two like atoms of a non-metal or metalloid to those atoms.", "The values leave out spin–orbit coupling.", "The remaining notes are on the crystal's structure and ground state.", "The gap in r²SCAN+U may be too narrow, but a U on Mo or W can also open a gap in a crystal that is really a metal.", "r²SCAN+U can choose the wrong magnetic order, or give one to a crystal that really has none."], "caution": "The crystal's structure or ground state is in some doubt; see the notes after the results.", "structure": {"cell": {"a": 6.123, "b": 6.944, "c": 11.09, "beta": 123.69}, "sites": [["Rb", "2a", 0, 0, 0], ["Tl", "4e", 0.222, 0.0425, 0.7336], ["Mo", "2d", 0.5, 0, 0.5], ["F", "4e", 0.1987, 0.1513, 0.4908], ["F", "4e", 0.2471, 0.7333, 0.925], ["F", "4e", 0.3656, 0.0748, 0.2889]], "relaxed_in": "r²SCAN+U (U = 2.7 eV on Mo)", "starting_structure": "a calculated one from the Alexandria database"}, "values": {"mean_charges_e": {"Rb": 0.91, "Tl": 0.87, "Mo": 2.15, "F": -0.8}, "mean_basin_volumes_Å3": {"Rb": 25.7, "Tl": 31.1, "Mo": 12.8, "F": 15.9}}, "ground_state": {"method": "r²SCAN+U", "program": "our DFT code", "energy_above_hull_meV_per_atom": 0, "magnetic_order": "ferromagnetic", "kind_of_order_is_decided_in_this_method": false}, "notes_on_the_results": {"notes": ["The remaining notes are on the crystal's structure and ground state.", "The magnetic order is undecided, since the lowest states are too close to rank with confidence.", "The gap depends on the order: in r²SCAN+U and on the same k-points, another state, with opposed spins and no net moment, has a gap that is 0.07 eV wider."]}, "run_times": {"this_property": ["Our DFT code, r²SCAN+U single point with Bader charges (20 atoms, 96 k-points, spin-polarised): 81 s on 16 vCPUs (Intel Xeon)."]}}